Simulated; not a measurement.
{"series": "Binding of CH₂N₅⁻, to give Co(III) with n × 5-aminotetrazolate, at a net charge of +3 − n", "what_changes": "the number of ligands, n", "about": "These values are gathered from the members' own records, and the series may have further members that aren't given here. A pair of members is compared in the methods that have both. The methods disagree on it if two put it in opposite orders, each by more than any stated margin, and it's otherwise too close to tell if one is within that margin. Signs are counted likewise. A percentage is null where the mean size is within the margin. Agreement between methods doesn't show that they're right.", "quantities": [{"quantity": "log₁₀ K of binding, with 12 outer waters", "methods_and_checks": ["Single points in def2-TZVPD and SMD water, with any CCSD(T) in a local approximation (DLPNO) and near its basis limit, on B3LYP-D4's structures and vibrations of the lowest forms that a learned potential proposed, at 25 °C. Any CCSD(T) has ωB97M-V's outer waters. All methods share their arrangements, which scatter by about 6 kJ/mol a solute, so small differences between members may be chance. Against 553 binding constants that were measured, or follow from measured constants, ωB97M-V's values with 12 outer waters were 2.5 powers of ten off on average (50% of their mean size), with a mean error of +1.8. The other methods' average misses were: PBE0-D3(BJ) 3.3, r²SCAN-D4 2.9, CCSD(T) 2.5 (on 131). Between like-charged cases that differ only in the ion or the ligand, the 2741 changes were off by 67% of their measured mean size, and 92% of the 1754 of a power of ten or more had the right sign. Within one oxidation state, the 2708 changes were off by 67% of their measured mean size, and 92% of the 1736 of a power of ten or more had the right sign. The check of ωB97M-V, whose marks were 2 powers of ten, 50% and 85%, was missed."], "members": [{"member": "n = 1", "note": "[Co(H₂O)₆]³⁺ + CH₂N₅⁻ ⇌ [Co(CH₂N₅)(H₂O)₅]²⁺ + H₂O. For a cluster of [Co(CH₂N₅)(H₂O)₅]²⁺: Its CH₂N₅ has a spin population of 1.0 in ωB97M-V, and so is largely a radical. The centre's oxidation state is only formal. Its record lists a doubt.", "ωB97M-V": 10.9, "PBE0-D3(BJ)": 14.3, "r²SCAN-D4": 1.3}, {"member": "n = 2", "note": "[Co(CH₂N₅)(H₂O)₅]²⁺ + CH₂N₅⁻ ⇌ [Co(CH₂N₅)(CH₃N₅)(OH)(H₂O)₃]⁺ + H₂O. For a cluster of [Co(CH₂N₅)(H₂O)₅]²⁺: Its CH₂N₅ has a spin population of 1.0 in ωB97M-V, and so is largely a radical. The centre's oxidation state is only formal. Its record lists a doubt.", "ωB97M-V": 4.7, "PBE0-D3(BJ)": 1.0, "r²SCAN-D4": 16.0}], "agreement": {"margin": 0.5, "all methods": {"on_each_member's_sign": {"agree": 2, "disagree": 0}, "on_each_pair's_order": {"agree": 0, "disagree": 1}}, "PBE0-D3(BJ) against ωB97M-V": {"on_each_member's_sign": {"agree": 2, "disagree": 0}, "on_each_pair's_order": {"agree": 1, "disagree": 0}, "mean_difference": -0.15, "mean_absolute_difference_as_percent_of_the_mean_size": 45.5, "mean_absolute_difference_in_changes_between_members_as_percent_of_their_mean_size": 114.5}, "r²SCAN-D4 against ωB97M-V": {"on_each_member's_sign": {"agree": 2, "disagree": 0}, "on_each_pair's_order": {"agree": 0, "disagree": 1}, "mean_difference": 0.85, "mean_absolute_difference_as_percent_of_the_mean_size": 134.0, "mean_absolute_difference_in_changes_between_members_as_percent_of_their_mean_size": 337.1}}}, {"quantity": "log₁₀ K of binding, with no outer waters", "methods_and_checks": ["Single points in def2-TZVPD and SMD water, with any CCSD(T) in a local approximation (DLPNO) and near its basis limit, on B3LYP-D4's structures and vibrations of the lowest forms that a learned potential proposed, at 25 °C. Each species' form was chosen by ωB97M-V, allowing for outer waters, and so needn't be its lowest without them, or in another method. Against 553 binding constants that were measured, or follow from measured constants, ωB97M-V's values with no outer waters were 9.3 powers of ten off on average (185% of their mean size), with a mean error of +9.3. The other methods' average misses were: PBE0-D3(BJ) 10.0, r²SCAN-D4 10.1, LC-ωPBE-D3(BJ) 10.4, CCSD(T) 9.1 (on 188). Between like-charged cases that differ only in the ion or the ligand, the 2741 changes were off by 121% of their measured mean size, and 93% of the 1754 of a power of ten or more had the right sign. Within one oxidation state, the 2708 changes were off by 120% of their measured mean size, and 93% of the 1736 of a power of ten or more had the right sign. The check of ωB97M-V, whose marks were 2 powers of ten, 50% and 85%, was missed."]}, {"quantity": "the product's shortest bond from the centre to that ligand, in Å", "methods_and_checks": ["B3LYP-D4 in C-PCM water, with no outer waters. Each species' form was chosen by ωB97M-V, allowing for outer waters, and so needn't be its lowest without them, or in another method."], "members": [{"member": "n = 1", "note": "In [Co(CH₂N₅)(H₂O)₅]²⁺. For [Co(CH₂N₅)(H₂O)₅]²⁺: Its CH₂N₅ has a spin population of 1.0 in ωB97M-V, and so is largely a radical. The centre's oxidation state is only formal.", "B3LYP-D4": 2.127}, {"member": "n = 2", "note": "In [Co(CH₂N₅)(CH₃N₅)(OH)(H₂O)₃]⁺.", "B3LYP-D4": 1.888}]}]}